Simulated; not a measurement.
{"formula": "BaAgSi", "space_group": "Immm", "property": "relaxed structure and formation energy", "method": {"name": "r²SCAN", "program": "dft", "known_error": "On alloys and other crystals with few anions or none in our tests, it missed measured formation enthalpies by 0.05 eV per atom and volumes by 1.5% on average. Its competing phases and elements may have used any of our builds. Put on one zero, their energies agreed within 0.13 meV per atom in nine of ten, but about one magnetic run in fifty ended in another state."}, "notes": ["A learned potential took the relaxation's first steps, and DFT finished it. No distortion of lower symmetry was looked for, except any that an order of spins or orbitals brings, so the crystal may be unstable against one.", "The hull is built from a list of measured and predicted phases of these elements, in the same method. Most of those were relaxed by a learned potential and then loosely by DFT, which in a few left the potential's cell as it was.", "In our tests the cohesive energies of 22 transition metals missed by 0.4 eV per atom on average, and a compound carries its elements' errors in proportion.", "The states at the Fermi level are averaged over about 0.1 eV.", "The formation energy is relative to bcc Ba, fcc Ag and diamond Si."], "values": {"formation_energy_eV_per_atom": -0.375, "energy_above_hull_meV_per_atom": 68, "cohesive_energy_eV_per_atom": 3.57, "band_gap_eV": 0.0, "states_at_fermi_level_per_eV_per_atom": 0.56, "unenhanced_sommerfeld_coefficient_mJ_per_K2_per_mol_of_atoms": 1.32, "density_g_per_cm3": 5.38, "volume_Å3_per_atom": 28.1, "magnetic_order": "none", "dimensions_of_bonding": 3, "is_polar": false, "nearest_neighbours_Å": {"Si–Si": 2.33, "Ag–Si": 2.56, "Ba–Ag": 3.47}, "neighbours": {"Ba": "6 Ag (2 at 3.47 and 4 at 3.55 Å) and 6 Si (2 at 3.52 and 4 at 3.60 Å)", "Ag": "2 Si at 2.56 Å (125° apart), 1 Ag at 2.99 Å and 6 Ba (2 at 3.47 and 4 at 3.55 Å)", "Si": "1 Si at 2.33 Å, 2 Ag at 2.56 Å and 6 Ba (2 at 3.52 and 4 at 3.60 Å)"}, "lowest_mixture_of_other_formulas": [{"formula": "Ba2AgSi3", "space_group": "Fddd", "share_of_atoms": 0.667, "formation_energy_eV_per_atom": -0.518, "structure_is_from": "the Materials Project"}, {"formula": "BaAg2", "space_group": "P6/mmm", "share_of_atoms": 0.333, "formation_energy_eV_per_atom": -0.291, "structure_is_from": "the Materials Project"}], "energy_above_that_mixture_meV_per_atom": 68}, "structure": {"cell": {"a": 4.534, "b": 7.687, "c": 9.675}, "sites": [["Ba", "4i", 0, 0, 0.2635], ["Ag", "4g", 0, 0.3055, 0], ["Si", "4h", 0, 0.3488, 0.5]], "relaxed_in": "r²SCAN", "before_relaxation": {"source": "a calculated one from the Alexandria database", "space_group": "Immm", "cell": {"a": 4.57, "b": 7.727, "c": 9.725}, "sites": [["Ba", "4i", 0, 0, 0.2639], ["Ag", "4g", 0, 0.3042, 0], ["Si", "4h", 0, 0.3492, 0.5]]}}, "notes_on_the_results": {"notes": ["The BaAg₂ in the mixture lies 7 meV per atom below a measured form, which is in space group Imma (COD 2009180).", "Another structure of this formula, one built by analogy with a form of BaAuSi, in space group P-6m2, lies 47 meV per atom above the crystal.", "No lower state came from starting with parallel spins."]}, "run_times": {"relaxation_and_ground_state": ["The learned potential PET-MAD, first guess at the structure, which DFT may not use (6 atoms): 11 s on 4 vCPUs (AMD EPYC).", "r²SCAN single point, 5 runs (6 atoms): from 7 s (192 k-points, light settings) to 19 s (540 k-points) on 4 vCPUs (Intel Xeon), summing to 73 s.", "r²SCAN relaxation, 2 runs (6 atoms): 7 s (256 k-points, 5 steps) and 11 s (540 k-points, 4 steps) on 16 vCPUs (Intel Xeon).", "r²SCAN single point with band energies (6 atoms, 288 k-points, bands at 228 k-points): 13 s on 16 vCPUs (Intel Xeon).", "Together these used 14 vCPU-minutes."]}}